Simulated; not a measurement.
{"formula": "YAl2Sn2", "space_group": "Cmcm", "property": "plasma frequency and Fermi velocity", "method": {"name": "r²SCAN", "program": "The DFT code and BoltzTraP2 26.3.1", "known_error": "In our tests on 28 metals, its plasma frequencies missed the measured ones by 13% in the median and were mostly too high, most of all in the magnets Fe and FeSn, at 1.7 and 2.6 times the measured."}, "notes": ["BoltzTraP2 interpolated the bands from 8139 irreducible k-points. The sums over the Fermi surface are at 300 K, without spin–orbit coupling. The plasma frequency is Drude's, unscreened. All electrons are taken to have one mean free path λ, which isn't calculated. Correlations that make electrons heavier are left out."], "structure": {"cell": {"a": 4.364, "b": 23.136, "c": 4.391}, "sites": [["Y", "4c", 0, 0.1417, 0.25], ["Al", "4c", 0, 0.5377, 0.25], ["Al", "4c", 0, 0.9652, 0.25], ["Sn", "4c", 0, 0.3755, 0.25], ["Sn", "4c", 0, 0.7499, 0.25]], "relaxed_in": "r²SCAN", "starting_structure": "a calculated one from the Alexandria database"}, "values": {"plasma_frequency_eV": 5.01, "rms_fermi_velocity_1e5_m_per_s": 6.87, "resistivity_times_mean_free_path_1e-16_ohm_m2": 15.0, "lowest_plasma_frequency_eV": 4.29, "highest_plasma_frequency_eV": 5.44, "resistivity_times_mean_free_path_along_best_axis_1e-16_ohm_m2": 13.2, "resistivity_times_mean_free_path_along_worst_axis_1e-16_ohm_m2": 19.2}, "ground_state": {"method": "r²SCAN", "program": "dft", "energy_above_hull_meV_per_atom": 95, "magnetic_order": "none"}, "notes_on_the_results": {"notes": ["The plasma frequency is 5.44 eV along c, 5.23 along a and 4.29 along b, with a root mean square of 5.01. On their own k-mesh, these sums have 0.45 states per eV and atom at the Fermi level.", "The resistivity times λ is 13.2 × 10⁻¹⁶ Ω m² along c, 13.7 along a and 19.2 along b, with a harmonic mean of 15.0."]}, "run_times": {"this_property": ["r²SCAN single point with band energies, 15 runs (10 atoms, 243 k-points): from 8 s (bands at 176 k-points) to 33 s (bands at 2,035 k-points) on 16 vCPUs (AMD EPYC), summing to 5.0 min.", "BoltzTraP2, band interpolation and Boltzmann transport, 5 runs (10 atoms, 6 bands): from 4 s (85 irreducible k-points) to 57 s (2,985 irreducible k-points) on 4 vCPUs (AMD EPYC), summing to 83 s.", "BoltzTraP2, band interpolation and Boltzmann transport (10 atoms, 6 bands, 8,139 irreducible k-points): 3.3 min on 32 vCPUs (AMD EPYC).", "Together these used 3.2 vCPU-hours."]}}